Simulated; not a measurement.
{"formula": "LuMn4Al8", "space_group": "I4/mmm", "property": "pair of antisites", "of": {"defect": "Al and Mn on each other's sites", "charge": 0}, "method": {"name": "r²SCAN supercell, relaxed in a fixed cell", "program": "dft", "known_error": "It wasn't checked against measurement; in our tests larger cells changed it by up to 0.52 eV, and may change it by more where the two atoms aren't neighbours or leave their sites."}, "notes": ["Two nearby atoms of unlike elements, from among Al, Lu and Mn, were exchanged in an antiferromagnetic supercell of 52 atoms that repeats every 10.1 Å, and all atoms were relaxed in the fixed cell.", "An element's sites are numbered in the order in which the structure lists them.", "The remaining notes are on the crystal's structure and ground state.", "A non-collinear magnetic order, of which none was calculated, may be lower.", "r²SCAN can give a metal moments that are too large, or that the real one lacks, and can choose the wrong order."], "caution": "The crystal's structure or ground state is in some doubt; see the notes after the results.", "structure": {"cell": {"a": 8.835, "c": 5.066}, "sites": [["Lu", "2a", 0, 0, 0], ["Mn", "8f", 0.25, 0.25, 0.25], ["Al", "8i", 0.3405, 0, 0], ["Al", "8j", 0.2804, 0.5, 0]], "relaxed_in": "r²SCAN", "starting_structure": "a calculated one from the Materials Project"}, "values": {"energy_to_exchange_two_nearby_atoms_eV": 0.88}, "ground_state": {"method": "r²SCAN", "program": "dft", "energy_above_hull_meV_per_atom": 0, "magnetic_order": "antiferromagnetic"}, "notes_on_the_results": {"notes": ["The cheapest pair is Al2–Mn (2.56 Å), whose exchange takes 0.88 eV.", "The mean distance to the atoms that were nearest to each site goes from 2.69 to 2.66 Å with Mn on Al2's site (7 Al and 3 Mn, which end at 2.53 to 2.78 Å) and from 2.60 to 2.64 Å with Al on Mn's site (3 Mn and 7 Al, which end at 2.52 to 2.78 Å).", "The exchanged atoms' moments: Mn +3.2 μB, against +2.7 on its own site. Each is counted in a sphere whose size follows the atom's shortest bond, so part of a change can come from that. It has a net moment of 0.97 μB.", "A learned potential (PET-OMat) gave DFT its first guesses, and found no other low minimum by pushing the atoms around this pair, leaving aside any in which it goes back. Also relaxed: Al1–Mn (2.67 Å), 0.02 eV higher. Further pairs were relaxed only with that potential, which puts Al1–Lu (3.01 Å), Al2–Lu (3.19 Å) and Lu–Mn (3.37 Å) higher, though it can misrank them.", "The remaining notes are on the crystal's structure and ground state.", "Against the structure on which the magnetic orders were first compared, the lowest one's relaxation strains the crystal by up to 2.5%."]}, "run_times": {"this_property": ["The learned potential PET-OMat, relaxations of a supercell with an antisite pair (52 atoms, 5 defect positions): 23 s on 16 vCPUs (Intel Xeon).", "r²SCAN relaxation in a fixed cell, 4 runs (52 atoms, 3×3×3 k-mesh, spin-polarised): from 45 s (4 steps) to 88 s (5 steps) on 16 vCPUs (AMD EPYC), summing to 4.9 min.", "r²SCAN single point, 5 runs (spin-polarised): from 33 s (26 atoms, 384 k-points) to 6.3 min (52 atoms, 192 k-points) on 16 vCPUs (AMD EPYC), summing to 13 min.", "r²SCAN single point (26 atoms, 54 k-points, spin-polarised): 25 s on 4 vCPUs (AMD EPYC).", "Together these used 5.0 vCPU-hours.", "Its runs, timed or not, include those on the perfect crystal."]}}